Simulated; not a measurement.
{"formula": "Fe2MnGe", "space_group": "P4/mmm", "property": "surface energy and work function", "of": {"face": "(1 1 1)", "termination": "Fe2MnGe, with Fe2MnGe at 2.11 Å beneath it as cut"}, "method": {"name": "r²SCAN on a slab", "program": "dft", "known_error": "In our r²SCAN tests on four faces of Fe and Ni, work functions were 0.25 to 1.0 eV too low, and Fe's mean surface energy matched measurement; other magnets' are untested."}, "notes": ["The slab was started in the crystal's magnetic order, and no other was tried at the face.", "The surface stress is rough: in our test on one face of a metal, it went from 0.8 to 1.9 N/m with the mesh and the thickness.", "The moments are sizes, for each element's outermost atoms, however deep those lie. Each is within a sphere whose radius is about 0.4 of its atom's shortest bond, so a change in that bond at the face changes the value by that alone.", "The cut breaks 17.2 Fe–Ge (2.61 Å), 17.2 Fe–Mn (2.61 Å), 8.6 Fe–Fe (2.55 Å) and 8.6 Mn–Ge (2.55 Å) bonds per nm², for the two new faces together.", "The slab is bare and stoichiometric. A learned potential (PET-OMat) chose its cut and starting positions, from which r²SCAN relaxed it. A reconstruction may have been missed, and no other thickness was tried.", "The remaining notes are on the crystal's structure and ground state.", "r²SCAN puts the magnetic metals Cr, Fe and Co too low in energy beside many of their compounds, so one that has been made can seem unstable, most of all where that element is among its competing phases.", "r²SCAN can give a metal moments that are too large, or that the real one lacks, and can choose the wrong order."], "values": {"surface_energy_J_per_m2": 1.75, "work_function_eV": 4.45, "tensile_surface_stress_averaged_over_directions_N_per_m": 1.4, "outer_atoms_move_out_from_slab_middle_A": {"Mn": 0.1, "Ge": 0.21, "Fe": -0.04}, "moment_within_spheres_of_topmost_atoms_μB": {"Mn": 3.53, "Fe": 2.76}, "their_moment_within_spheres_in_the_crystal_μB": {"Mn": 2.84, "Fe": 2.48}}, "structure": {"cell": {"a": 3.604, "c": 3.781}, "sites": [["Fe", "2e", 0, 0.5, 0.5], ["Mn", "1a", 0, 0, 0], ["Ge", "1c", 0.5, 0.5, 0]], "relaxed_in": "r²SCAN", "starting_structure": "a calculated one from the Alexandria database", "slab": {"atoms": 20, "thickness_A": 10.6, "surface_cell": {"a": 5.1, "b": 5.22, "gamma": 60.8}}}, "ground_state": {"method": "r²SCAN", "program": "dft", "energy_above_hull_meV_per_atom": 34, "magnetic_order": "ferromagnetic"}, "run_times": {"this_property": ["The learned potential PET-OMat, first guess at the structure, which DFT may not use (4 atoms): 10 s on 4 vCPUs (AMD EPYC).", "The learned potential PET-OMat, screening and relaxations of candidate slabs, 3 runs (at most 96 atoms): from 20 s (1 face) to 1.9 min (13 faces) on 16 vCPUs (AMD EPYC), summing to 2.9 min.", "r²SCAN relaxation in a fixed cell, 3 runs (spin-polarised, cell with vacuum, 5 steps): from 18 s to 29 s (both of those: 12 atoms, 100 k-points) on 16 vCPUs, summing to 73 s.", "r²SCAN single point, 3 runs (spin-polarised, cell with vacuum): from 37 s (12 atoms, 225 k-points) to 70 s (20 atoms, 121 k-points) on 16 vCPUs (Intel Xeon), summing to 2.9 min.", "r²SCAN single point, 3 runs (4 atoms, spin-polarised): from 50 s (4,050 k-points) to 3.0 min (3,751 k-points) on 4 vCPUs (Intel Xeon), summing to 5.2 min.", "Together these used 2.2 vCPU-hours.", "These runs were for 3 cuts of its faces together."]}}